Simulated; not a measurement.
{"material": "amorphous Zn₄₀In₃₄Sn₂₆ oxide", "nominal_atomic_percent": {"In": 13.99, "O": 58.85, "Sn": 10.7, "Zn": 16.46}, "how_its_cells_were_made": "The learned potential PET-MAD-S 1.6 cooled 6 melts of about 100 atoms (starting temperature 3300 to 4000 K) at 73 to 88 K/ps, with its pressure corrected to DFT's, to 45% of their starting temperature, and then to 300 K in a few ps. VASP, in r²SCAN+rVV10 without spin, then relaxed each glass's atoms and volume at 0 K. Springs kept the hot anions from pairing. So fast a quench leaves more disorder than a real glass has, and the composition may really crystallise or unmix.", "cell": "Number 2 of 6. One cell's values scatter about the glass's.", "atoms_in_the_cell": {"In": 14, "O": 59, "Sn": 11, "Zn": 16}, "structure": {"method": "A learned potential's quench, last relaxed in r²SCAN+rVV10 by our DFT code.", "cubic_cell_side_angstrom": 10.764, "positions_angstrom": {"In": [[6.05, 9.04, 5.1], [10.58, 6.46, 9.8], [2.11, 9.34, 4.28], [2.47, 5.83, 2.28], [10.44, 9.06, 1.48], [9.18, 8.83, 4.64], [2.74, 7.91, 10.25], [3.78, 1.02, 2.25], [8.44, 6.51, 6.82], [1.81, 3.65, 4.74], [9.25, 3.42, 7.67], [9.84, 1.15, 5.44], [2.43, 3.25, 0.2], [3.45, 6.67, 5.33]], "O": [[8.58, 8.54, 0.53], [1.81, 5.32, 6.24], [1.86, 7.33, 3.7], [3.6, 7.3, 1.3], [9.71, 2.57, 1.58], [5.92, 3.91, 10.2], [4.89, 7.56, 3.92], [1.96, 2.02, 1.84], [8.73, 5.21, 2.83], [0.95, 2.11, 9.86], [0.77, 7.82, 0.27], [4.81, 8.27, 6.49], [7.64, 0.8, 0.72], [10.09, 6.97, 5.53], [10.08, 7.89, 8.1], [2.6, 2.68, 6.4], [5.41, 2.87, 6.82], [7.89, 9.6, 6.1], [6.27, 6.79, 1.7], [8.8, 10.61, 8.98], [6.15, 4.5, 4.25], [2.75, 10.04, 0.12], [6.74, 8.92, 8.62], [3.35, 4.95, 4.04], [7.04, 6.14, 8.32], [8.02, 2.1, 4.23], [10.56, 10.0, 5.75], [3.78, 2.14, 4.09], [4.39, 6.48, 9.64], [9.03, 5.63, 0.22], [3.67, 1.05, 8.15], [4.21, 1.63, 0.18], [8.03, 4.41, 6.19], [6.17, 0.67, 9.2], [10.06, 5.37, 7.96], [5.84, 1.93, 2.36], [8.27, 1.57, 6.89], [10.43, 0.22, 0.62], [9.27, 0.03, 3.26], [1.03, 4.94, 0.51], [3.83, 4.36, 1.43], [1.76, 6.61, 8.76], [5.83, 0.36, 5.98], [8.6, 3.14, 9.57], [2.93, 10.59, 5.69], [0.38, 2.16, 4.18], [0.99, 10.14, 2.78], [3.03, 3.55, 8.96], [2.04, 8.1, 6.23], [0.07, 2.37, 6.95], [6.64, 9.68, 3.14], [1.22, 10.64, 8.25], [5.55, 9.56, 0.41], [7.47, 7.3, 5.02], [9.63, 7.78, 2.9], [3.86, 9.88, 2.99], [4.56, 5.77, 6.97], [0.7, 4.8, 3.16], [3.9, 8.97, 8.78]], "Sn": [[4.32, 10.7, 9.79], [7.44, 9.82, 10.36], [0.21, 1.19, 2.42], [0.69, 6.8, 7.0], [1.73, 1.95, 8.03], [7.24, 10.73, 7.59], [7.45, 0.75, 2.76], [5.39, 7.41, 8.18], [5.04, 8.5, 2.1], [10.13, 4.48, 1.6], [4.07, 1.41, 5.98]], "Zn": [[6.43, 6.3, 3.68], [0.03, 6.49, 3.82], [9.35, 1.64, 10.46], [8.22, 6.92, 1.62], [10.28, 9.78, 7.77], [3.02, 5.24, 8.08], [1.19, 0.13, 10.23], [6.85, 2.21, 5.73], [4.71, 3.69, 3.23], [7.6, 4.81, 9.76], [5.95, 4.69, 6.23], [8.1, 4.08, 4.18], [2.73, 9.57, 7.32], [4.91, 2.97, 8.74], [6.16, 2.24, 0.39], [5.06, 5.56, 0.44]]}}, "density": {"method": "The volume that VASP's r²SCAN+rVV10 gave after the learned potential's quench.", "known_error": "It was 4% from the measured density (root mean square) in 45 oxide glasses and dense films.", "g_per_cm3": 6.53}, "thermal_conductivity": {"method": "Calculated by the harmonic theory of Allen and Feldman, in r²SCAN+rVV10 without spin, by our plane-wave PAW DFT code. That relaxed the cell's atoms again at its volume, to 0.003 eV/Å, and found its force constants by perturbation theory, at 500 eV and Γ. They were interpolated to 4×4×4 wavevectors, with the long-ranged forces of the Born charges. A mode's diffusivity sums its couplings to the others by the heat flux, and we gave that sum's delta function a Gaussian's standard deviation of 0.98 meV, which is four spacings of the lower half of the modes. The modes have Bose–Einstein statistics, and the structure is frozen at every temperature. Anharmonicity, the long free paths of sound waves, any electrons' heat and a film's interfaces are left out.", "known_error": "It usually reads low, and it failed its check on films. For about 55 bulk oxide glasses at room temperature, it gave a median 0.8 of the measured value, and 0.65 to 1.1 for eight in ten. About a quarter of those were measured as diffusivities, which we multiplied by our own heat capacities. For 19 oxide and nitride films the median was 0.8 too, but that range was 0.5 to 1.6, and it predicted the changes between one laboratory's films no better than assuming none. In–Zn and In–Ga–Zn oxides read 0.45 to 0.75, and no oxide of Hf or Zr could be checked. Other temperatures are nearly unchecked, and the cold values can be much lower still, as Si₃N₄'s was at 100 K.", "at_300_k_w_per_m_k": 0.809, "along_x_y_and_z_at_300_k_w_per_m_k": [0.781, 0.79, 0.857], "by_temperature_w_per_m_k": {"100 K": 0.458, "150 K": 0.6, "200 K": 0.697, "250 K": 0.764, "300 K": 0.809, "400 K": 0.864, "500 K": 0.894, "600 K": 0.911}}, "dielectric_response": {"method": "Perturbation theory in r²SCAN+rVV10 by our DFT code, on a shifted 2×2×2 mesh, with the ions' part from the harmonic modes at Γ. One soft mode can dominate that part in a cell.", "known_error": "These weren't themselves checked against measurements. In 356 oxide cells both constants were a median 2% above those of a method in VASP, whose static constant erred by about 25% against measured oxides. That one was 1.6 to 1.8 times too high for five of nine films with much La or Zr, and only 0.4 to 0.6 of the four highest measured constants, those of Nb₂O₅, SrTa₂O₆, LaLuO₃ and a bismuth borate.", "electronic_dielectric_constant": 4.39, "static_dielectric_constant": 17.6, "mean_born_charges_e": {"In": 3.31, "O": -2.12, "Sn": 3.97, "Zn": 2.19}}, "run_times": ["r²SCAN+rVV10 relaxation, perturbation theory with a field and Allen–Feldman sums in our DFT code (100 atoms): 744 s on 16 vCPUs (AMD EPYC)."]}